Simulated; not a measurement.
{"formula": "Sr4BiSbO", "space_group": "I4mm", "property": "surface energy and band edges", "of": {"face": "(1 0 1)", "terminations": ["half a plane of SrO, with Sr at 0.88 Å beneath it as cut", "half a plane of SrO, with Sr at 0.74 Å beneath it as cut"]}, "method": {"name": "r²SCAN+rVV10 on a slab", "program": "dft"}, "notes": ["The cut leaves half of one plane on each side, and a face that ends in a whole plane can have very different values.", "The slab's two sides differ, so its energy and stress are their means, and any pair of numbers is in the order of the terminations.", "The slab is bare and stoichiometric. A learned potential (PET-OMat) chose its cut and starting positions, from which r²SCAN+rVV10 relaxed it, with its middle held.", "The values leave out spin–orbit coupling.", "The remaining notes are on the crystal's structure and ground state.", "Without spin–orbit coupling, the gap in r²SCAN+rVV10 of a compound of Pb, Bi or Po can be far wider than the real one, as it is in PbTe and Bi₂Te₃.", "With spin–orbit coupling a gap in r²SCAN+rVV10 is usually too narrow, so it needn't be nearer the real one than the gap without."], "caution": "Some of these results are doubtful; see the notes after them.", "structure": {"cell": {"a": 4.967, "c": 17.503}, "sites": [["Sr", "2a", 0, 0, 0], ["Sr", "2a", 0, 0, 0.3391], ["Sr", "4b", 0, 0.5, 0.1612], ["Bi", "2a", 0, 0, 0.8021], ["Sb", "2a", 0, 0, 0.5263], ["O", "2a", 0, 0, 0.1493]], "relaxed_in": "r²SCAN+rVV10", "starting_structure": "a calculated one, made by putting other elements into a structure from the Materials Project or the Crystallography Open Database and relaxing it with the learned potential PET-OMat", "slab": {"atoms": 70, "thickness_A": 23.9, "surface_cell": {"a": 4.97, "b": 18.19, "gamma": 90.0}}}, "values": {"mean_surface_energy_J_per_m2": null, "ionisation_energy_eV": null, "electron_affinity_eV": null}, "ground_state": {"method": "r²SCAN+rVV10", "program": "dft", "energy_above_hull_meV_per_atom": 0, "magnetic_order": "none"}, "notes_on_the_results": {"notes": ["More than 3.5 Å below the face, neighbouring atoms move 0.7 Å against each other as the slab relaxes, so it may no longer be a piece of this crystal. So its figures are unreliable, and none is given as a value.", "The cut breaks 6.6 Sr–Bi (3.50 to 3.57 Å), 6.6 Sr–Sb (3.43 to 3.54 Å) and 4.4 Sr–O (2.49 to 3.32 Å) bonds per nm², for the two new faces together."], "on_the_method": {"known_error": "None applies, since it gives no value."}}, "run_times": {"this_property": ["The learned potential PET-OMat, first guess at the structure, which DFT may not use (7 atoms): 6 s on 4 vCPUs (AMD EPYC).", "The learned potential PET-OMat, screening and relaxations of candidate slabs, 4 runs (at most 128 atoms): from 42 s (1 face) to 2.6 min (13 faces) on 16 vCPUs (AMD EPYC), summing to 5.3 min.", "r²SCAN+rVV10 single point, 9 runs: from 8 s (7 atoms, 63 k-points) to 29 s (14 atoms, 96 k-points) on 4 vCPUs (AMD EPYC), summing to 2.9 min.", "r²SCAN+rVV10 single point, 20 runs: from 15 s (28 atoms, 9 k-points, cell with vacuum) to 3.7 min (56 atoms, 33 k-points, cell with vacuum) on 16 vCPUs, summing to 28 min.", "r²SCAN+rVV10 relaxation in a fixed cell, 8 runs (cell with vacuum): from 19 s (21 atoms, 8 k-points, 6 steps) to 2.8 min (70 atoms, 10 k-points, 8 steps) on 16 vCPUs, summing to 9.9 min.", "r²SCAN+rVV10 single point with band energies, 3 runs (cell with vacuum): from 52 s (42 atoms, 9 k-points, bands at 17 k-points) to 3.7 min (70 atoms, 12 k-points, bands at 13 k-points) on 16 vCPUs (AMD EPYC), summing to 5.9 min.", "r²SCAN+rVV10 single point with band energies, 2 runs (7 atoms, bands at 1 k-point): 6 s (64 k-points) and 7 s (75 k-points) on 4 vCPUs (AMD EPYC).", "HSE06 single point (7 atoms, 64 k-points): 12 s on 16 vCPUs (AMD EPYC).", "HSE06 single point (28 atoms, 4 k-points, cell with vacuum): 31 s on 16 vCPUs (AMD EPYC).", "Together these used 14 vCPU-hours.", "These runs were for 6 cuts of its faces together."]}}